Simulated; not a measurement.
{"defect": "interstitial O", "place": "0.1 Å into the amorphous SiO₂ from interface 1, Si(001) under SiO₂", "stack": "SiO₂ on Si(001)", "series": ["interstitial O in a stack of SiO₂ on Si(001), by its depth at interface 1, Si(001) under SiO₂"], "model": "The clean cell has 258 atoms and is 12.2 × 12.2 Å in the plane. It repeats 18 Å of Si and 12 Å of amorphous SiO₂, with no vacuum. In the plane the Si has r²SCAN's lattice constant (a = 5.444 Å). The film is one small, fully bonded network of about 2.3 g/cm³, which stands in for the glass. The channel's atoms with one, two and three bonds to O number 2, 6 and 2 at interface 1, and 4, 5 and 2 at interface 2. The cell is one of 48 networks that were annealed by switching bonds under a model of springs, with six H atoms on chosen sorts of site. The learned potential PET-MAD relaxed the lowest, and r²SCAN chose among eight for a low energy, a clean gap, a small field in the channel and a usual density. The cell was aged until 47 anneals and pushes with PET-MAD proposed nothing that r²SCAN put 0.01 eV lower. r²SCAN then relaxed its atoms and its period. A real interface has many local structures, and this is only one.", "method": "Plane-wave PAW DFT in our DFT code, with waves that fade out about a cutoff of 510 eV and end at 561, the one k-point (¼, ¼, ¼) and 0.01 eV of Gaussian smearing. The meta-GGA r²SCAN and the screened hybrid HSE06 each relaxed all the atoms, at a fixed lattice. The learned potential PET-MAD, which knows no charge, relaxed 78 starts near this site and proposed 20 forms. Rough neutral single points, and then the relaxed states' orbitals, suggested which charges could be stable with the Fermi level between about -1.6 and 2.7 eV on HSE06's scale below. No charge past ±4 was tried, nor past ±2 in a cell that differs from the clean one only by an O atom or an added H. r²SCAN relaxed the likeliest forms, and some that were built by rule, with the charge +1, 0, −1 or −2. In each charge that it held, it also relaxed any new form among the lowest two that another learned potential found from those forms and 32 or more distortions. That search had two rounds, whose starts and forms are counted together, repeats included. The second had more and other distortions, and handed up to twice as many forms to r²SCAN. HSE06 relaxed the lowest of them and further starts, with the charge +1 or 0. Each charge's lowest state was then solved again, in every functional, with a free spin and a search for lower electronic states. A charge counts only if it stays at the defect. Its periodic images are removed by this study's own solution of Komsa and Pasquarello's model, with a Gaussian charge and a fitted dipole between layers of calculated permittivity, lined up at the far atoms. As a check, HSE06 relaxed each state again in a cell of twice the area, without that search. A layer's band edges are calculated apart, in the same functional on a k-mesh, and lined up by the potential at its inner atoms. They are the bulk material's, and lack a thin layer's confinement, though a monolayer's are those of the lone sheet. A crystal's have r²SCAN's shift from spin–orbit coupling, which nothing else has, and a glass's lie in the tails of its bands. No energy has vibrations or temperature.", "known_errors": "Against 10 measured levels of dangling bonds at Si and SiC under SiO₂, HSE06 was 0.58 eV off on average (28% of the gap). That failed our check, as it did no better between like cases than predicting no change. On Si its +1/0 levels were on average 0.31 eV too low (28%), and its 0/−1 levels 0.13 eV too high (12%). On SiC those of a C adatom over a second-layer C, which may not be the measured centre, were 2.01 eV too high (62%). Against 46 measured levels of main-group defects in bulk crystals, placed in the middle of such stacks' channels, HSE06 gave a value for 43, and was 0.13 eV off on average (7% of the gap). That missed our marks, but beat predicting no change between like cases. Against 24 measured levels of transition metals placed likewise, HSE06 was 0.18 eV off on average (13% of the gap). That passed our check. Against 9 measured levels in insulators, which are less surely assigned, HSE06 gave a value for 7, and was 0.54 eV off on average (8% of the insulator's calculated gap), mostly too low. That missed our marks, but beat predicting no change between like cases. Against 36 measured valence offsets at insulators, HSE06 was 0.73 eV off on average (36% of their size), mostly too low. That missed our marks, but beat predicting no change between like cases. HSE06's isotropic hyperfine couplings were a median of 22% from 9 measured ones. That missed our marks, but beat predicting no change between like cases. This stack's HSE06 barrier for holes from Si into amorphous SiO₂, as a mean over its interfaces, is 0.74 eV (17%) under the median of 4 laboratories' measurements. This stack's HSE06 barrier for electrons from the valence edge of Si into amorphous SiO₂, as a mean over its interfaces, is 0.49 eV (12%) under the median of 2 laboratories' measurements. A 4×4 k-mesh moved r²SCAN's formation energies of seven defects by up to 0.03 eV (about 1%) in a stack on Si that is 12 Å wide, and a Si vacancy's by 0.18 eV (about 5%) in one of 11 Å. The search for forms had one round unless the method says two, and it can miss a lower one, above all in a glass. After one round, a harder search put some charge over 0.1 eV lower in r²SCAN in 18 of 70 random defects, by 0.55 eV on average (19% of those formation energies) and up to 1.3. After two, a third round did so in 8 of 50 others, by 0.47 eV on average (23% of those formation energies) and up to 1.0. A state with fewer than two unpaired electrons had our DFT code's light search for lower electronic states, and its standard one lowered none of 180 such states. In 139 defects, VASP's r²SCAN levels on the same structures differed by 0.02 eV on average (0.8% of the first layer's HSE06 gap).", "notes": ["None of the other charges that were tried gave HSE06 a deep level in that range. This cell can't show a shallow level.", "The defect may have further levels in its own layer's wider gap, since a charge whose orbital lies in the bands of Si can't be kept on it here."], "conventions": "Edges, levels and orbitals count from each functional's own valence edge of Si, where that layer comes nearest to the defect. A formation energy has the Fermi level there, and exchanges atoms with O₂ molecules. Atoms keep their numbers in the clean stack. The near atoms' places count from the defect's centre, with z across the layers. Each is at its periodic image nearest that, so a bond may cross the cell's edge. An IAO charge is an atom's charge in our DFT code's intrinsic atomic orbitals.", "band_edges_eV": {"HSE06": {"Si": {"valence": 0.0, "conduction": 1.13}, "amorphous SiO₂": {"valence": -3.6, "conduction": 3.87}}, "HISS": {"Si": {"valence": 0.0, "conduction": 1.41}, "amorphous SiO₂": {"valence": -4.1, "conduction": 4.45}}, "TASK": {"Si": {"valence": 0.0, "conduction": 1.0}, "amorphous SiO₂": {"valence": -3.39, "conduction": 5.1}}, "r²SCAN": {"Si": {"valence": 0.0, "conduction": 0.76}, "amorphous SiO₂": {"valence": -3.01, "conduction": 3.35}}, "G₀W₀ from HSE06, in the bulk crystal, on HSE06's scale, with no like correction to the defect's levels": {"known_error": "G₀W₀'s edges aren't shown to be better than the hybrids'. It has no vertex terms or vibrations, its gap of Si is 1.41 eV, or 26% over the 1.12 measured at room temperature, and a start from r²SCAN made seven crystals' gaps 6 to 15% narrower.", "Si": {"valence": -0.55, "conduction": 0.86}}}, "lowest held charges as the Fermi level rises through the gap of Si": {"HSE06": ["0"], "HISS": ["0"], "TASK": ["0"], "r²SCAN": ["0"]}, "charge_states": [{"charge": "0", "formation_energy_eV": {"HSE06": -4.28, "HISS": -4.64, "r²SCAN": -4.42}, "in_HSE06": {"net_spin_moment_mu_B": 0, "atoms": [{"atom": "O259", "bonds_angstrom": {"Si131": 1.594, "Si125": 1.627}, "bond_angles_degrees": [158.3], "iao_charge": -0.91}, {"atom": "Si125", "bonds_angstrom": {"H132": 1.492, "O259": 1.627, "Si115": 2.31, "Si114": 2.339}, "bond_angles_degrees": [105.8, 107.0, 108.1, 109.8, 109.8, 116.0], "iao_charge": 0.71, "iao_charge_in_the_clean_stack": 0.0}, {"atom": "Si131", "bonds_angstrom": {"O259": 1.594, "O231": 1.605, "O183": 1.614, "O251": 1.63}, "bond_angles_degrees": [104.7, 105.0, 108.9, 109.2, 113.9, 115.2], "iao_charge": 1.82, "iao_charge_in_the_clean_stack": 1.46}], "new_bonds_angstrom": {"Si125–O259": 1.63, "Si131–O259": 1.59}, "broken_bonds_angstrom": {"Si125–Si131": 3.16}, "largest_move_of_a_host_atom_angstrom": {"within 5 Å": 0.65, "beyond": 0.15}, "included_correction_for_periodic_images_eV": 0.0, "near_atoms_angstrom": {"O259": [0.0, 0.0, 0.0], "Si131": [-0.06, 1.33, 0.88], "Si125": [0.2, -0.94, -1.32], "H132": [0.66, -2.27, -0.83], "O251": [-0.48, 0.84, 2.37], "O183": [-1.11, 2.36, 0.21], "O231": [1.35, 2.08, 1.07], "Si115": [1.84, -0.05, -2.67], "O180": [1.87, -0.37, 2.79], "Si114": [-1.73, -1.35, -2.58], "Si149": [0.58, 0.29, 3.49], "Si122": [-1.34, 3.19, -1.2], "O189": [-3.74, -0.41, -0.44], "O195": [3.54, 1.41, -0.12], "Si172": [2.86, 2.55, 0.79], "Si126": [3.73, 0.41, -1.39], "Si121": [-3.49, -1.86, -1.14]}}, "change of HSE06's formation energy in a cell of twice the area, eV": 0.0, "higher_forms_without_the_electronic_search": {"r²SCAN": [{"eV_higher": 0.54, "net_spin_moment_mu_B": 0, "new_bonds_angstrom": {"Si111–O189": 1.64, "Si121–O259": 1.63, "Si130–O189": 1.61, "Si158–O259": 1.62}, "broken_bonds_angstrom": {"Si111–Si130": 3.12, "Si121–O189": 4.2, "Si158–O189": 3.29}}, {"eV_higher": 0.93, "net_spin_moment_mu_B": 0, "new_bonds_angstrom": {"Si114–O259": 1.65, "Si125–O259": 1.64}, "broken_bonds_angstrom": {"Si114–Si125": 3.14}}]}}], "to_add_to_HSE06's_formation_energies_eV": {"with O from amorphous SiO₂ that is in equilibrium with the element Si": 4.29}, "charges_tried_and_not_held": {"HSE06": {"+1": "a hole lay in the stack's own filled states, wholly or in part"}, "r²SCAN": {"+1": "a hole lay in the stack's own filled states, wholly or in part", "−1": "an electron lay in the stack's own empty states, wholly or in part", "−2": "an electron lay in the stack's own empty states, wholly or in part"}}, "agreement_of_the_functionals": {"formation_energies_of_one_sign": "1 of 1"}, "run_times": ["r²SCAN relaxation in our DFT code (258 atoms): 66 s on 16 vCPUs (AMD EPYC).", "search of the defect's forms with the learned potential PET-MAD, 2 runs (259 atoms): 481 to 511 s each on 16 vCPUs (AMD EPYC, Intel Xeon).", "r²SCAN single point with a search for lower states in our DFT code (258 atoms): 119 s on 16 vCPUs (AMD EPYC).", "r²SCAN rough single points on the proposed forms in our DFT code, 6 runs (259 atoms): 58 to 129 s each on 16 vCPUs (AMD EPYC 9755, Intel Xeon 6975P-C).", "r²SCAN relaxation in our DFT code, 8 runs (259 atoms): 11 to 18 s each on one H100.", "relaxations with a learned potential, and not DFT, 2 runs (259 atoms): 7 to 11 s each on one shared H100.", "r²SCAN single point with a search for lower states in our DFT code (259 atoms): 12 s on one H100.", "HSE06 relaxation in our DFT code, 4 runs (258 to 517 atoms): 16 to 43 s each on one H100.", "HSE06 single point with a search for lower states in our DFT code (258 atoms): 34 s on one H200.", "HSE06 single point with a search for lower states in our DFT code (259 atoms): 34 s on one H100.", "HISS single point with a search for lower states in our DFT code (259 atoms): 49 s on one H100.", "HISS single point with a search for lower states in our DFT code (258 atoms): 60 s on one H200.", "TASK single point with a search for lower states in our DFT code (259 atoms): 12 s on one H100.", "TASK single point with a search for lower states in our DFT code (258 atoms): 103 s on 16 vCPUs (AMD EPYC).", "HSE06 relaxation in our DFT code (516 atoms): 35 s on one H200."]}